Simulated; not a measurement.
{"formula": "Y2O3", "space_group": "P-3m1", "property": "point defect", "of": {"defect": "C on O's site", "site": ["O", "1a", 0, 0, 0]}, "method": {"name": "DD-RSH-CAM supercell at one k-point, with the atoms held where r²SCAN left them after a search in PBEsol, and corrected for its size", "program": "VASP 6.6.1, with our DFT code for the band gap and the permittivities, and pydefect 0.10.1 for the correction", "known_error": "Four deep acceptors' levels were 0.4 to 1.2 eV deeper than measured."}, "notes": ["The remaining notes are on the crystal's structure and ground state.", "The gap in r²SCAN is typically 20 to 30% too narrow, by our tests."], "caution": "Some of these results are doubtful; see the notes after them.", "values": {"host_band_gap_eV": 7.01, "stable_charges": [4, 3, 2, 1, -1, -2], "further_charges_may_be_stable": true, "transition_levels": [{"charges": "+4/+3", "above_valence_band_eV": 3.47, "below_conduction_band_eV": 3.54}, {"charges": "+3/+2", "above_valence_band_eV": 3.52, "below_conduction_band_eV": 3.5}, {"charges": "+2/+1", "above_valence_band_eV": 3.65, "below_conduction_band_eV": 3.37}, {"charges": "+1/-1", "above_valence_band_eV": 3.73, "below_conduction_band_eV": 3.28}, {"charges": "-1/-2", "above_valence_band_eV": 4.43, "below_conduction_band_eV": 2.59}]}, "structure": {"cell": {"a": 3.656, "c": 5.847}, "sites": [["Y", "2d", "1/3", "2/3", 0.2492], ["O", "1a", 0, 0, 0], ["O", "2d", "1/3", "2/3", 0.6467]], "relaxed_in": "r²SCAN", "starting_structure": "a calculated one from the Open Quantum Materials Database"}, "ground_state": {"method": "r²SCAN", "program": "our DFT code", "energy_above_hull_meV_per_atom": 55, "magnetic_order": "none"}, "notes_on_the_results": {"notes": ["Charges from +4 to −2 were calculated, in a supercell of 70 atoms whose images lie 9.7 Å apart. There, at one mean-value k-point, away from Γ, VASP relaxed 27 defect structures with PBEsol, and then, with r²SCAN, the best at each charge that the defect held. A relaxation stops, often at its first step in the second functional, once it is predicted to gain under 4 meV more in the first or 8 meV in the second, and that gain is counted. One that runs out of steps may have up to 50 meV left. The size correction (after Kumagai and Oba) uses a static permittivity of 18.7 to 19.1 by axis. Of two sites it is on the one that is lowest at a charge of −2, by 1.11 eV in PBEsol. Its other charges were started only there, and on another site its levels may differ.", "VASP then ran DD-RSH-CAM on eight of the defect's structures and on the perfect cell, with the atoms held. Those are the states that were stable in r²SCAN or might become so, and the hybrid hasn't tested any other charge. The valence-band top is the perfect cell's highest level, moved by r²SCAN's step from its k-point to the true top, and the gap of 7.0 eV is DD-RSH-CAM's by our DFT code. DD-RSH-CAM's share of exact exchange falls from 100% at short range to 24% at long range, which is the inverse of the crystal's electronic permittivity, and is half way between at 0.3 Å.", "As the Fermi level rises through the gap, the defect's charge goes from +4 to +3, then +2, then +1, then −1, then −2. (+4/+3) lies 3.47 eV above the valence-band top and 3.54 eV below the conduction-band bottom. (+3/+2) lies 3.52 eV above the valence-band top and 3.50 eV below the conduction-band bottom. (+2/+1) lies 3.65 eV above the valence-band top and 3.37 eV below the conduction-band bottom. (+1/−1) lies 3.73 eV above the valence-band top and 3.28 eV below the conduction-band bottom. It takes more than one electron at once, but there the charge 0 lies 0.05 eV higher, so near that a negative U isn't shown. (−1/−2) lies 4.43 eV above the valence-band top and 2.59 eV below the conduction-band bottom.", "Counting from the valence-band top, the study from r²SCAN's energies, in HSE06's gap of 5.7 eV, has (+4/+2) at 2.42 eV; (+2/+1) at 2.70 eV; (+1/0) at 2.71 eV; (0/−1) at 2.73 eV; (−1/−2) at 3.55 eV. That puts (+4/+2) 3.33 eV, (+2/+1) 3.05 eV, (+1/0) 3.04 eV, (0/−1) 3.01 eV and (−1/−2) 2.19 eV below HSE06's conduction-band bottom.", "At a charge of −2, it has 6 Y at 2.49 Å and 6 O at 3.05 Å, where O had 6 Y at 2.56 Å and 6 O at 2.95 Å. At a charge of −1, with one unpaired electron and 60% of the atoms' spin on one C, it has 6 Y at 2.55 Å and 6 O at 3.01 Å, where O had 6 Y at 2.56 Å and 6 O at 2.95 Å. At a charge of +1, with one unpaired electron and 55% of the atoms' spin on one C, it has 6 O at 1.45 to 3.02 Å and 6 Y at 2.58 to 2.68 Å, where O had 6 Y at 2.56 Å and 6 O at 2.95 Å, and one O atom has moved 1.5 Å towards the defect's site. At a charge of +2, with two unpaired electrons and 54% of the atoms' spin on one C, it has 6 O at 1.34 to 2.93 Å and 4 Y at 2.57 to 2.72 Å, where O had 6 Y at 2.56 Å and 6 O at 2.95 Å (of which 2 Y are now 2.80 Å away), and one O atom has moved 1.8 Å towards the defect's site. At a charge of +3, with one unpaired electron and 55% of the atoms' spin on one C, it has 6 O at 1.39 to 3.02 Å and 5 Y at 2.56 to 2.76 Å, where O had 6 Y at 2.56 Å and 6 O at 2.95 Å (of which 1 Y is now 2.81 Å away), and 2 O atoms have moved 1.5 to 1.7 Å towards the defect's site.", "At a charge of +4, DD-RSH-CAM leaves a force of 1.3 eV/Å, net of any in the perfect cell, on an atom, so that state might gain up to some tenths of an eV by relaxing.", "No charge more positive than +4 was calculated, though it may reach one, so a level may be missing. Each charge's spin was chosen at a k-point that splits degenerate levels, and in PBEsol unless another came close there, so a higher one may be the true one. Only the nearest neighbours are listed, so longer bonds may be left out.", "The charges +3 and +2 are stable by 0.06 eV at most, which is within this method's error, so they may not all be stable. In our tests on nine oxides of Zn, Cd or main-group metals, DD-RSH-CAM's gap was always wider than the measured one, by 0.7 eV on average. So this gap may be too wide, and levels may lie nearer one edge or both than is given.", "The remaining notes are on the crystal's structure and ground state.", "The crystal lies 55 meV per atom above another structure of this formula, a measured one (COD 1513300) in space group Ia-3."]}, "run_times": {"this_property": ["Our DFT code, r²SCAN DFPT permittivity and Born charges with their ground state (5 atoms, 196 k-points, further k-points of its own for the field's response): 10 s on 4 vCPUs (Intel Xeon Platinum 8488C).", "Our DFT code, RPA@r²SCAN dielectric matrix at one q-point with its ground state (5 atoms, 9 k-points, 607 empty bands, 150 eV screening cutoff): 4 s on 4 vCPUs (AMD EPYC).", "Our DFT code, DD-RSH-CAM single point (5 atoms, 100 k-points): 10 s on 16 vCPUs (AMD EPYC).", "Our DFT code, DD-RSH-CAM's screened stand-in single point with band energies (5 atoms, 100 k-points, bands at 2 k-points): 15 s on 16 vCPUs (AMD EPYC).", "Our DFT code, r²SCAN single point (5 atoms, 196 k-points): 2 s on 4 vCPUs (AMD EPYC 9R45).", "Our DFT code, HSE06 single point with band energies (5 atoms, 100 k-points, bands at 2 k-points): 12 s on 16 vCPUs (AMD EPYC).", "Our DFT code, r²SCAN single point with band energies (5 atoms, 320 k-points, bands at 4 k-points): 6 s on 4 vCPUs (AMD EPYC).", "Our DFT code, r²SCAN DFPT Γ-point phonons, permittivity and Born charges with their ground state (5 atoms, 196 k-points, further k-points of its own for the field's response): 24 s on 4 vCPUs (Intel Xeon Platinum 8175M).", "pydefect, finite-size charge corrections, 42 runs: 2 to 4 s each on 4 vCPUs, summing to 1.7 min.", "Its runs, timed or not, include those on the perfect crystal, and the semilocal search for the defect's structures."]}}